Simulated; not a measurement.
{"step": "CCH2CH2CCCH2CHC* → CCH2CH2CCCHCHC* + H*", "face": "Ru(0001)", "about": "Part of a network of reactions for the thermal atomic layer deposition of Ru on itself. The slab was cut from the crystal at rev-vdW-DF2's lattice (a = 2.711, c = 4.276 Å), and is 6.4 Å thick, with its lowest 50% of atoms held. In rev-vdW-DF2's tests of this slab with Cl, CO and an adatom, a finer k-mesh than the energies' moved an energy of adsorption by up to 0.01 eV (0.5%), a wider cell (where the site was the same) by 0.01 eV (0.6%), and more held layers by 0.07 eV (3.3%), where the percentages are of those energies' mean size.", "method": "Plane-wave PAW DFT in our DFT code. rev-vdW-DF2 made the structures and vibrations, from starts that learned potentials proposed, and r²SCAN+rVV10, optB88-vdW and RPBE are single points on those structures. optB88-vdW is close kin to rev-vdW-DF2, so their agreement shows little, and RPBE has no dispersion, so it binds large fragments too weakly. A star marks what is adsorbed. Each fragment is alone in its cell on a clean face, where a film that grows is crowded and rough. Energies are electronic, with no zero-point energy unless they say so. The slab is Ru64, with its lowest 32 atoms held, in a cell of 1.02 nm² by 22.5 Å, with a dipole correction. Its k-mesh is 2×2 shifted for structures and 3×3 shifted for energies, which are extrapolated from a Gaussian smearing of 0.2 eV. Each energy had a search for lower electronic states. rev-vdW-DF2's also tested for a magnet, and the other methods have spin only where it found one. Wavenumbers are with the slab held still, so by the reduced mass the stretch of a bond to one of its atoms is too low, by up to about half where that atom is much the lighter. Reactants and products are each at their lowest found, and apart, from runs that aren't among those timed here. Atoms count as bonded within 1.22 times the sum of their covalent radii plus 0.1 Å, and hollows of different stacking aren't told apart.", "search": "The learned potential PET-MAD began 18 scans and 40 guesses with the bonds half made, and refined the lowest, which it also tried at 24 other places. Another learned potential climbed from 32 copies of the lowest tops. DFT tried 2 of the lowest paths, and a lower one may exist. Moves between sites and conformers are taken to be faster than the step. One calculator jumped between all these structures, which is the likely cause of any warning on its trajectory's energy.", "known_errors": ["Against 15 barriers of small molecules on Ru, Rh, Ir and NiAl, derived from measurements (three are those of functionals that match molecular beams, one of them RPBE), the mean absolute error was 0.41 eV (46% of the mean size) in rev-vdW-DF2, 0.50 (55%) in r²SCAN+rVV10, 0.35 (39%) in optB88-vdW and 0.16 (18%) in RPBE. On average rev-vdW-DF2 put the 7 from the gas 0.56 eV (77%) too low, the 5 splittings on the surface 0.29 eV (31%) too low and the 3 recombinations 0.28 eV (22%) too high. In rev-vdW-DF2, 29 differences between them of over 0.2 eV (0.87 on average) were 58% off, and 86% had the right sign. So rev-vdW-DF2 missed our pass mark (0.2 eV and 25%, with differences under 50% off and 85% right in sign). RPBE met it. Trends between faces are barely tested. No measured case had a halogen, a precursor or a large ligand, or was on Mo or a silicide.", "A random 162 steps were searched again on PET-MAD alone, about three times as hard and from another seed. In rev-vdW-DF2 its top was over 0.1 eV lower (about 14% of a typical barrier) in 24, and that much higher in 11. Only 10 of the lower ones were converged saddles that lead to the products, and those were at most 0.5 eV lower.", "As a test of the program alone, VASP made r²SCAN+rVV10 single points on the same structures for 1099 steps of smaller fragments without spin. Its barriers differed from our DFT code's by a mean 0.004 eV (0.6% of their mean size), and by at most 0.03."], "outcome": "The top is a saddle that was converged on DFT's forces, with a negative curvature along its mode. DFT relaxations from its two sides gave the structures before and after it. Those could stop at 0.05 eV/Å, so either may be a shelf and no true minimum.", "top_above_the_reactants_eV": {"rev-vdW-DF2": 0.68, "r²SCAN+rVV10": 0.69, "optB88-vdW": 0.84, "RPBE": 0.82, "range": "0.16 eV, 21% of their mean size (0.16 eV without RPBE)"}, "reaction_energy_eV": {"rev-vdW-DF2": -0.16, "r²SCAN+rVV10": -0.22, "optB88-vdW": -0.06, "RPBE": -0.02, "range": "0.20 eV, 174% of their mean size (0.16 eV without RPBE)", "signs": "too near zero to tell"}, "rates": {"about": "By transition-state theory, at kT/h over the highest in free energy of the top and the two sides, with no tunnelling, diffusion or count of equivalent paths. Where two fragments meet, a constant is per site, and is to be multiplied by both coverages. The adsorbate's atoms vibrate harmonically on a rigid slab, with imaginary modes and those under 50 cm⁻¹ raised to that, which understates the entropy of what is loosely bound.", "°C": [200, 300, 400], "forward": {"rev-vdW-DF2_zero_point_change_to_the_top_eV": -0.21, "rev-vdW-DF2_prefactor_over_the_top_at_300_°C_per_s": "9.0e+12", "log10_rate_constant_per_s": {"rev-vdW-DF2": [7.8, 8.8, 9.5], "r²SCAN+rVV10": [7.8, 8.8, 9.5], "optB88-vdW": [6.2, 7.4, 8.3], "RPBE": [6.4, 7.6, 8.5], "range": [1.6, 1.4, 1.2], "range_without_RPBE": [1.6, 1.4, 1.2]}}, "backward": {"rev-vdW-DF2_zero_point_change_to_the_top_eV": -0.03, "rev-vdW-DF2_prefactor_over_the_top_at_300_°C_per_s": "1.3e+13", "log10_rate_constant_per_s": {"rev-vdW-DF2": [4.4, 6.0, 7.1], "r²SCAN+rVV10": [3.8, 5.5, 6.7], "optB88-vdW": [3.9, 5.6, 6.7], "RPBE": [4.5, 6.0, 7.1], "range": [0.7, 0.5, 0.4], "range_without_RPBE": [0.6, 0.5, 0.4]}}}, "in_rev-vdW-DF2": {"apart": {"CCH2CH2CCCH2CHC*": "C to 3 Ru (×2); C to 1 Ru; C to 2 Ru (×2)", "CCH2CH2CCCHCHC*": "C to 3 Ru (×2); C to 1 Ru (×2); C to 2 Ru (×2)", "H*": "H to 3 Ru"}, "along_the_path": {"before": {"eV_against_the_top_on_the_structures_mesh": -0.4, "parting_C4–H5_Å": 1.1, "bonded": "C to 3 Ru (×4); C to 1 Ru"}, "top": {"eV_against_the_top_on_the_structures_mesh": 0.0, "parting_C4–H5_Å": 1.55, "bonded": "C to 3 Ru (×4); C to 1 Ru (×2); H to 1 Ru"}, "after": {"eV_against_the_top_on_the_structures_mesh": -0.68, "parting_C4–H5_Å": 2.68, "bonded": "C to 3 Ru (×4); C to 1 Ru (×2); H to 3 Ru"}}, "at_the_top": {"bonds_to_the_slab_Å": {"C1–Ru(s)": [2.0, 2.04, 2.06], "C2–Ru(s)": [2.34], "C4–Ru(s)": [2.33], "H5–Ru(s)": [1.68], "C7–Ru(s)": [2.07, 2.12, 2.33], "C8–Ru(s)": [2.11, 2.25, 2.31], "C15–Ru(s)": [2.0, 2.05, 2.06]}, "own_bonds_Å": {"C1–C2": 1.43, "C2–C4": 1.49, "C4–C7": 1.48, "C7–C8": 1.43, "C8–C9": 1.52, "C9–C12": 1.56, "C12–C15": 1.52}, "bader_charge_e": -1.53, "bader_charges_e": {"C1": -0.5, "C2": -0.08, "C4": -0.04, "C7": -0.35, "C8": -0.29, "C9": 0.06, "C12": 0.05, "C15": -0.52}, "work_function_eV": {"clean": 5.3, "with_it": 4.25}, "d_band_centre_of_the_bonded_atoms_when_clean_eV": -1.46, "largest_move_of_a_slab_atom_Å": 0.15, "wavenumbers_cm-1": "898i 116 152 159 243 263 320 361 373 379 386 456 477 507 513 563 583 622 681 746 772 827 896 922 938 1013 1036 1040 1118 1139 1167 1190 1234 1260 1278 1315 1389 1397 1804 2902 2904 2942 2953 2985 3045", "structure_Å": "C1 0.00 0.00 1.31; C2 -0.62 0.92 2.20; H3 -0.07 1.45 2.99; C4 -2.11 0.87 2.27; H5 -2.72 2.19 1.72; H6 -2.59 1.15 3.21; C7 -2.65 -0.28 1.51; C8 -2.66 -1.71 1.63; C9 -2.41 -2.54 2.88; H10 -2.91 -2.09 3.76; H11 -1.32 -2.48 3.07; C12 -2.82 -4.03 2.73; H13 -3.88 -4.15 3.04; H14 -2.22 -4.66 3.42; C15 -2.72 -4.53 1.30; Ru(s) -1.34 -0.86 0.02; Ru(s) -0.03 1.64 0.05; Ru(s) 1.39 -0.79 0.10; Ru(s) -2.74 1.60 0.14; Ru(s) -4.14 -0.82 0.10; Ru(s) -2.74 -3.03 -0.02; Ru(s) -1.34 -5.47 0.10; Ru(s) -4.11 -5.46 0.10"}}, "run_times": ["a search for a fragment's poses with the learned potential PET-MAD (79 atoms): 603 s on 16 vCPUs (Intel Xeon).", "a search for a step's saddles with the learned potential PET-MAD (79 atoms): 1,000 s on 16 vCPUs (Intel Xeon).", "rev-vdW-DF2 search for a saddle and its ends in our DFT code, with the learned potential PET-MAD choosing the steps (79 atoms): 712 s on 16 vCPUs (Intel Xeon).", "rev-vdW-DF2 relaxation of a slab in our DFT code (64 atoms): 29 s on 16 vCPUs (AMD EPYC).", "rev-vdW-DF2 single point on a slab in our DFT code, with a search for lower electronic states, 3 runs (64 to 79 atoms): 16 to 538 s each on 16 vCPUs (AMD EPYC, Intel Xeon).", "r²SCAN+rVV10 single point on a slab in our DFT code, with a search for lower electronic states, 2 runs (64 to 79 atoms): 130 to 318 s each on 16 vCPUs (AMD EPYC, Intel Xeon).", "optB88-vdW single point on a slab in our DFT code, with a search for lower electronic states, 2 runs (64 to 79 atoms): 32 to 282 s each on 16 vCPUs (AMD EPYC, Intel Xeon).", "RPBE single point on a slab in our DFT code, with a search for lower electronic states, 2 runs (64 to 79 atoms): 24 to 99 s each on 16 vCPUs (AMD EPYC, Intel Xeon).", "searches for saddles and their ends with a learned potential, and not DFT (79 atoms): 13 s on one shared H100.", "rev-vdW-DF2 force constants of an adsorbate by finite differences in our DFT code, 3 runs (79 atoms): 362 to 1,021 s each on 16 vCPUs (AMD EPYC, Intel Xeon)."]}